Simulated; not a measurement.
{"formula": "MnFeSi2", "space_group": "P4/mmm", "property": "magnetic moments under pressure", "method": {"name": "r²SCAN, from cells of slightly less and more volume with the shape and atoms relaxed, at 0 K", "program": "dft", "known_error": "In our tests of r²SCAN on three strongly magnetic metals, the net moment's fall with pressure was within 12% of the measured one in two of them, but three times too small in YFe₂, and in 29 crystals whose d ln m/d ln V was 1 or more, another meta-GGA found no magnetic order in half, and typically differed by a factor of two in the rest."}, "notes": ["The remaining notes are on the crystal's structure and ground state.", "r²SCAN puts the magnetic metals Cr, Fe and Co too low in energy beside many of their compounds, so one that has been made can seem unstable, most of all where that element is among its competing phases.", "r²SCAN can give a metal moments that are too large, or that the real one lacks, and can choose the wrong order."], "caution": "The crystal's structure or ground state is in some doubt; see the notes after the results.", "structure": {"cell": {"a": 2.748, "c": 5.508}, "sites": [["Mn", "1a", 0, 0, 0], ["Fe", "1b", 0, 0, 0.5], ["Si", "2h", 0.5, 0.5, 0.251]], "relaxed_in": "r²SCAN", "starting_structure": "a calculated one from the Alexandria database"}, "values": {"log_moment_slope_with_log_volume": 4.32, "hydrostatic_bulk_modulus_GPa": 250}, "ground_state": {"method": "r²SCAN", "program": "dft", "energy_above_hull_meV_per_atom": 123, "magnetic_order": "ferromagnetic"}, "notes_on_the_results": {"notes": ["With 2% less and more volume (steps of 0.02 in ln V), and the shape and atoms relaxed, in the same magnetic order, the pressure changes by +5.36 and −4.64 GPa, which is a bulk modulus of 250 GPa. Each 1% of volume changes a by 0.33% and c by 0.35%.", "The integral of the spin density's size, which is 0.27 μB per atom, changes by −7.43% when squeezed and by +9.83% when stretched, so d ln m/d ln V is 4.32. The net moment changes by −0.014 and +0.020 μB per formula unit.", "The remaining notes are on the crystal's structure and ground state.", "Another structure of this formula, one from the Materials Project in space group P2_1, lies 86 meV per atom below the crystal."]}, "run_times": {"this_property": ["r²SCAN relaxation in a fixed cell, 5 runs (4 atoms, 5,054 k-points, spin-polarised): from 12 s (1 step) to 37 s (3 steps) on 16 vCPUs (Intel Xeon), summing to 1.7 min."]}}